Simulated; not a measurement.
{"material": "Pb(111) on LaGaO₃(120) (orthorhombic perovskite structure)", "family": "metal films on oxides and halides", "design": {"metal": "Pb(111)", "substrate": "LaGaO3(120)"}, "interface": "Pb(111) on LaGaO₃(120) (orthorhombic perovskite structure)", "metal_structure": "fcc", "model": "A clean film on a clean face, at 0 K. It is strained to a common cell with at least six of its atoms to a layer, and never to a smaller one or a multiple of that, even where the two lattices match, so it usually meets the face at many different sites. The work of adhesion is the work to part them, or twice the metal's surface energy if that is less. The contact angle follows from it by the Young–Dupré equation.", "method": "r²SCAN+rVV10 with PAW at 450 eV, in the DFT code. The learned potential PET-MAD searched for the face's reconstruction and the film's placing, and DFT relaxed the lowest that it found, with the ceramic's lower half held and the film's outer layers rigid. There is no dipole correction. Each material's crystal and surface energy, and an insulator's band edges, were calculated once beforehand, and aren't among this design's timed runs.", "check_against_measurements": {"summary": "The work of adhesion was compared with published wetting, mostly read at second hand (Harding 1970, Ogino 1973, Li 1992, Gladkikh 2015, and others). Nearly all is of liquid drops, whose works were divided by 0.78, the median ratio of the liquids' measured tensions to the calculated surface energies. On 46 pairs, changes were 0.73 J/m² off, against 0.84 for predicting none, but changes of substrate alone were no better than predicting none, and Fe, Co and Ni on silica came out about 1 J/m² too low. So the least change is supported only for a change of metal. A single contact angle, fitted to all pairs, does better, at 0.60. Pairs that reacted in the laboratory were left out, though some are allowed here, such as Ti on MgO. The angle was not scored, and the height and the barrier are unchecked. Three pairs that were found later, on Y₂O₃ and BaTiO₃, were missed by 0.4 to 0.6 J/m², and leave those figures nearly as they are. Only 16 of the listed crystals were compared, so the rest are unchecked, as are films of Sb, Bi and compounds.", "properties": {"work of adhesion": {"bar": "missed, with an error in a change of 0.73 J/m² where at most 0.45 was allowed, and 73% of signs right where 80% were needed", "least_change_taken_as_resolved": "0.8 J/m²"}}, "failed": {"a work of adhesion's change between two substrates": "an error in a change of 0.68 J/m², against a bar of 0.45 and 0.60 for predicting no change"}}, "warnings": ["To fit the cell, the film is strained by over 7% in one direction, far more than a thick film would hold. The work to part is that strained film's, while the metal's surface energy, which sets the contact angle and caps the work of adhesion, is the unstrained one."], "caution": "Some of these results are doubtful; see the notes after them.", "work_of_adhesion_J_per_m2": 0.53, "work_to_part_J_per_m2": 0.53, "work_to_part_before_sides_relax_J_per_m2": 0.62, "work_to_part_by_PET_MAD_J_per_m2": 0.32, "given_back_as_sides_relax_J_per_m2": {"film": 0.03, "ceramic": 0.06}, "contact_angle_degrees": 82, "metal_surface_energy_J_per_m2": 0.47, "ceramic_surface_energy_mean_of_both_faces_J_per_m2": 1.56, "first_layer_above_highest_ceramic_atom_angstrom": 2.06, "first_layer_to_nearest_ceramic_atom": {"Pb–O": {"least_angstrom": 2.41, "mean_angstrom": 3.26, "film_atoms": 14, "film_atoms_near_the_least": 4, "near_means_within_angstrom": 0.35}, "Pb–La": {"least_angstrom": 3.61, "mean_angstrom": 4.0, "film_atoms": 14, "film_atoms_near_the_least": 8, "near_means_within_angstrom": 0.35}, "Pb–Ga": {"least_angstrom": 3.38, "mean_angstrom": 4.02, "film_atoms": 14, "film_atoms_near_the_least": 5, "near_means_within_angstrom": 0.35}}, "in_the_top_angstrom_of_a_cell_of_the_bare_face": "2 O and 1 La", "area_angstrom2": 147.9, "film_principal_strains": [0.0952, -0.0923], "angle_as_laid_between_film_shortest_in_plane_bond_and_face_shortest_repeat_degrees": 34.9, "k_mesh": [5, 1, 1], "electron_barrier_with_HSE06_edges_eV": 1.96, "ceramic_HSE06_gap_on_its_mesh_eV": 5.53, "barrier_range_over_the_middle_atoms_eV": 0.45, "barrier_definition": "The bulk's HSE06 conduction edge, lined up on the electrostatic potential at the slab's middle atoms, less the slab's r²SCAN+rVV10 Fermi level. The range is the span of those atoms' line-ups. That span is between single sites of a thin, relaxed slab, and isn't the mean's error. In 173 test designs the innermost atoms alone moved the mean by at most about 0.25 eV.", "bulk_HSE06_and_r2SCAN_edges_seconds_on_16_CPUs": 175, "crystals": ["LaGaO₃ is indexed in Pnma, with a = 5.481 Å, b = 7.755 Å, c = 5.508 Å, as DFT relaxed it. It started from the Crystallography Open Database's entry 1526869, which PET-MAD relaxed first."], "structure_relaxed_by_PET_MAD": {"cell_angstrom": [[0.0, 5.508, 0.0], [-26.856, 0.0, 0.0], [0.0, 0.0, 31.825]], "elements": ["O", "O", "O", "O", "La", "La", "O", "O", "Ga", "Ga", "Ga", "Ga", "O", "O", "La", "La", "O", "O", "O", "O", "O", "O", "O", "O", "La", "La", "O", "O", "Ga", "Ga", "Ga", "Ga", "O", "O", "La", "La", "O", "O", "O", "O", "O", "O", "O", "O", "La", "La", "O", "O", "Ga", "Ga", "Ga", "Ga", "O", "O", "La", "La", "O", "O", "O", "O", "O", "O", "O", "O", "La", "La", "O", "O", "Ga", "Ga", "Ga", "Ga", "O", "O", "La", "La", "O", "O", "O", "O", "O", "O", "O", "O", "La", "La", "O", "O", "Ga", "Ga", "Ga", "Ga", "O", "O", "La", "La", "O", "O", "O", "O", "O", "O", "O", "O", "La", "La", "O", "O", "Ga", "Ga", "Ga", "Ga", "O", "O", "La", "La", "O", "O", "O", "O", "Pb", "Pb", "Pb", "Pb", "Pb", "Pb", "Pb", "Pb", "Pb", "Pb", "Pb", "Pb", "Pb", "Pb", "Pb", "Pb", "Pb", "Pb", "Pb", "Pb", "Pb", "Pb", "Pb", "Pb", "Pb", "Pb", "Pb", "Pb", "Pb", "Pb", "Pb", "Pb", "Pb", "Pb", "Pb", "Pb", "Pb", "Pb", "Pb", "Pb", "Pb", "Pb", "Pb", "Pb", "Pb", "Pb", "Pb", "Pb", "Pb", "Pb", "Pb", "Pb", "Pb", "Pb", "Pb", "Pb"], "positions_angstrom": [[-12.5, 0.548, 5.5], [-25.928, 0.548, 5.5], [-5.732, 4.667, 5.714], [-19.16, 4.667, 5.714], [-1.047, 5.444, 6.384], [-14.475, 5.444, 6.384], [-7.574, 2.326, 6.558], [-21.003, 2.326, 6.558], [-11.152, 5.506, 6.522], [-24.58, 5.506, 6.522], [-4.421, 0.019, 6.577], [-17.849, 0.019, 6.577], [-0.87, 3.146, 6.55], [-14.298, 3.146, 6.55], [-7.69, 0.042, 6.486], [-21.118, 0.042, 6.486], [-3.196, 1.364, 6.61], [-16.624, 1.364, 6.61], [-9.814, 4.277, 6.776], [-23.242, 4.277, 6.776], [-10.318, 1.453, 7.332], [-23.746, 1.453, 7.332], [-3.433, 4.195, 7.437], [-16.861, 4.195, 7.437], [-12.398, 2.671, 7.899], [-25.826, 2.671, 7.899], [-5.589, 0.497, 8.012], [-19.017, 0.497, 8.012], [-2.248, 2.703, 7.809], [-15.676, 2.703, 7.809], [-8.956, 2.759, 7.796], [-22.384, 2.759, 7.796], [-12.283, 5.054, 8.016], [-25.711, 5.054, 8.016], [-5.59, 2.873, 7.903], [-19.018, 2.873, 7.903], [-1.051, 1.226, 8.467], [-14.479, 1.226, 8.467], [-7.623, 4.105, 8.588], [-21.051, 4.105, 8.588], [-8.114, 1.268, 8.983], [-21.542, 1.268, 8.983], [-1.228, 4.042, 9.093], [-14.656, 4.042, 9.093], [-10.095, 0.018, 9.54], [-23.523, 0.018, 9.54], [-3.394, 2.343, 9.405], [-16.822, 2.343, 9.405], [-6.724, 0.02, 9.611], [-20.152, 0.02, 9.611], [-0.018, 5.489, 9.59], [-13.446, 5.489, 9.59], [-10.064, 3.145, 9.445], [-23.492, 3.145, 9.445], [-3.258, 5.47, 9.649], [-16.686, 5.47, 9.649], [-12.252, 1.498, 10.022], [-25.68, 1.498, 10.022], [-5.337, 4.251, 10.165], [-18.765, 4.251, 10.165], [-5.861, 1.494, 10.592], [-19.275, 1.48, 10.604], [-12.392, 4.221, 10.693], [-25.801, 4.225, 10.643], [-7.972, 2.712, 10.982], [-21.387, 2.705, 11.008], [-1.099, 0.374, 11.231], [-14.546, 0.376, 11.223], [-11.191, 2.727, 11.078], [-24.598, 2.747, 11.056], [-4.457, 2.768, 11.056], [-17.896, 2.776, 11.05], [-7.786, 5.107, 11.262], [-21.208, 5.105, 11.273], [-1.111, 2.778, 11.111], [-14.548, 2.773, 11.08], [-9.96, 1.295, 11.572], [-23.416, 1.291, 11.598], [-3.069, 4.011, 11.712], [-16.551, 4.045, 11.674], [-3.573, 1.333, 12.057], [-16.953, 1.382, 12.082], [-10.144, 3.978, 12.206], [-23.543, 3.972, 12.175], [-5.614, 0.113, 12.697], [-19.018, 0.102, 12.716], [-12.303, 2.275, 12.725], [-25.736, 2.385, 12.708], [-2.248, 0.025, 12.884], [-15.673, 0.019, 12.851], [-8.962, 5.479, 12.844], [-22.363, 5.42, 12.88], [-5.544, 3.218, 12.74], [-19.0, 3.213, 12.736], [-12.26, 5.382, 12.824], [-25.653, 5.476, 12.67], [-7.774, 1.481, 13.241], [-21.208, 1.445, 13.284], [-0.826, 4.279, 13.444], [-14.419, 4.112, 13.305], [-1.447, 1.582, 13.805], [-14.756, 1.427, 13.946], [-8.01, 4.182, 14.04], [-21.436, 4.126, 14.073], [-3.525, 2.837, 14.238], [-16.857, 2.846, 14.166], [-10.326, 0.417, 14.127], [-23.788, 0.324, 14.117], [-6.81, 2.82, 14.098], [-20.214, 2.778, 14.139], [-0.083, 2.742, 14.166], [-13.494, 2.734, 14.139], [-3.648, 5.119, 14.122], [-17.069, 5.122, 14.102], [-10.109, 2.691, 14.28], [-23.553, 2.619, 14.263], [-5.596, 2.043, 15.188], [-18.9, 1.986, 15.107], [-12.191, 3.618, 15.05], [-25.644, 2.819, 15.406], [-4.893, 4.41, 17.688], [-2.923, 1.654, 17.732], [-8.704, 4.323, 17.552], [-6.696, 1.604, 17.35], [-12.522, 4.279, 17.354], [-10.646, 1.533, 17.784], [-16.468, 4.376, 17.639], [-14.563, 1.621, 17.594], [-20.343, 4.426, 17.678], [-18.509, 1.629, 17.434], [-24.089, 4.482, 17.681], [-22.208, 1.701, 17.632], [-27.987, 4.429, 17.624], [-26.016, 1.713, 17.538], [-4.968, 0.877, 20.408], [-3.02, 3.641, 20.432], [-8.774, 0.854, 20.435], [-6.896, 3.608, 20.29], [-12.65, 0.872, 20.371], [-10.707, 3.628, 20.428], [-16.437, 0.886, 20.442], [-14.544, 3.619, 20.358], [-20.296, 0.884, 20.466], [-18.361, 3.644, 20.358], [-24.077, 0.897, 20.456], [-22.187, 3.639, 20.412], [-27.979, 0.872, 20.47], [-26.036, 3.656, 20.334], [-4.998, 3.03, 23.465], [-3.08, 0.276, 23.465], [-8.835, 3.03, 23.465], [-6.917, 0.276, 23.465], [-12.672, 3.03, 23.465], [-10.753, 0.276, 23.465], [-16.508, 3.03, 23.465], [-14.59, 0.276, 23.465], [-20.345, 3.03, 23.465], [-18.426, 0.276, 23.465], [-24.181, 3.03, 23.465], [-22.263, 0.276, 23.465], [-28.018, 3.03, 23.465], [-26.1, 0.276, 23.465], [-4.998, 4.866, 26.325], [-3.08, 2.112, 26.325], [-8.835, 4.866, 26.325], [-6.917, 2.112, 26.325], [-12.672, 4.866, 26.325], [-10.753, 2.112, 26.325], [-16.508, 4.866, 26.325], [-14.59, 2.112, 26.325], [-20.345, 4.866, 26.325], [-18.426, 2.112, 26.325], [-24.181, 4.866, 26.325], [-22.263, 2.112, 26.325], [-28.018, 4.866, 26.325], [-26.1, 2.112, 26.325]]}, "structure_relaxed_by_DFT": {"cell_angstrom": [[0.0, 5.508, 0.0], [-26.856, 0.0, 0.0], [0.0, 0.0, 31.825]], "elements": ["O", "O", "O", "O", "La", "La", "O", "O", "Ga", "Ga", "Ga", "Ga", "O", "O", "La", "La", "O", "O", "O", "O", "O", "O", "O", "O", "La", "La", "O", "O", "Ga", "Ga", "Ga", "Ga", "O", "O", "La", "La", "O", "O", "O", "O", "O", "O", "O", "O", "La", "La", "O", "O", "Ga", "Ga", "Ga", "Ga", "O", "O", "La", "La", "O", "O", "O", "O", "O", "O", "O", "O", "La", "La", "O", "O", "Ga", "Ga", "Ga", "Ga", "O", "O", "La", "La", "O", "O", "O", "O", "O", "O", "O", "O", "La", "La", "O", "O", "Ga", "Ga", "Ga", "Ga", "O", "O", "La", "La", "O", "O", "O", "O", "O", "O", "O", "O", "La", "La", "O", "O", "Ga", "Ga", "Ga", "Ga", "O", "O", "La", "La", "O", "O", "O", "O", "Pb", "Pb", "Pb", "Pb", "Pb", "Pb", "Pb", "Pb", "Pb", "Pb", "Pb", "Pb", "Pb", "Pb", "Pb", "Pb", "Pb", "Pb", "Pb", "Pb", "Pb", "Pb", "Pb", "Pb", "Pb", "Pb", "Pb", "Pb", "Pb", "Pb", "Pb", "Pb", "Pb", "Pb", "Pb", "Pb", "Pb", "Pb", "Pb", "Pb", "Pb", "Pb", "Pb", "Pb", "Pb", "Pb", "Pb", "Pb", "Pb", "Pb", "Pb", "Pb", "Pb", "Pb", "Pb", "Pb"], "positions_angstrom": [[-12.5, 0.548, 5.5], [-25.928, 0.548, 5.5], [-5.732, 4.667, 5.714], [-19.16, 4.667, 5.714], [-1.047, 5.444, 6.384], [-14.475, 5.444, 6.384], [-7.574, 2.326, 6.558], [-21.003, 2.326, 6.558], [-11.152, 5.506, 6.522], [-24.58, 5.506, 6.522], [-4.421, 0.019, 6.577], [-17.849, 0.019, 6.577], [-0.87, 3.146, 6.55], [-14.298, 3.146, 6.55], [-7.69, 0.042, 6.486], [-21.118, 0.042, 6.486], [-3.196, 1.364, 6.61], [-16.624, 1.364, 6.61], [-9.814, 4.277, 6.776], [-23.242, 4.277, 6.776], [-10.318, 1.453, 7.332], [-23.746, 1.453, 7.332], [-3.433, 4.195, 7.437], [-16.861, 4.195, 7.437], [-12.398, 2.671, 7.899], [-25.826, 2.671, 7.899], [-5.589, 0.497, 8.012], [-19.017, 0.497, 8.012], [-2.248, 2.703, 7.809], [-15.676, 2.703, 7.809], [-8.956, 2.759, 7.796], [-22.384, 2.759, 7.796], [-12.283, 5.054, 8.016], [-25.711, 5.054, 8.016], [-5.59, 2.873, 7.903], [-19.018, 2.873, 7.903], [-1.051, 1.226, 8.467], [-14.479, 1.226, 8.467], [-7.623, 4.105, 8.588], [-21.051, 4.105, 8.588], [-8.114, 1.268, 8.983], [-21.542, 1.268, 8.983], [-1.228, 4.042, 9.093], [-14.656, 4.042, 9.093], [-10.095, 0.018, 9.54], [-23.523, 0.018, 9.54], [-3.394, 2.343, 9.405], [-16.822, 2.343, 9.405], [-6.724, 0.02, 9.611], [-20.152, 0.02, 9.611], [-0.018, 5.489, 9.59], [-13.446, 5.489, 9.59], [-10.064, 3.145, 9.445], [-23.492, 3.145, 9.445], [-3.258, 5.47, 9.649], [-16.686, 5.47, 9.649], [-12.252, 1.498, 10.022], [-25.68, 1.498, 10.022], [-5.337, 4.251, 10.165], [-18.765, 4.251, 10.165], [-5.861, 1.496, 10.585], [-19.289, 1.486, 10.59], [-12.38, 4.227, 10.68], [-25.793, 4.236, 10.639], [-7.954, 2.733, 10.984], [-21.366, 2.723, 11.018], [-1.112, 0.384, 11.197], [-14.566, 0.375, 11.18], [-11.19, 2.728, 11.082], [-24.599, 2.744, 11.057], [-4.465, 2.777, 11.062], [-17.904, 2.775, 11.053], [-7.799, 5.114, 11.233], [-21.233, 5.109, 11.239], [-1.1, 2.772, 11.123], [-14.522, 2.759, 11.108], [-9.964, 1.29, 11.535], [-23.42, 1.278, 11.568], [-3.055, 4.022, 11.672], [-16.53, 4.024, 11.653], [-3.569, 1.342, 12.054], [-16.981, 1.354, 12.058], [-10.122, 3.982, 12.185], [-23.539, 3.965, 12.163], [-5.622, 0.143, 12.77], [-19.034, 0.119, 12.78], [-12.317, 2.279, 12.701], [-25.74, 2.367, 12.68], [-2.245, 0.016, 12.848], [-15.674, 0.002, 12.821], [-8.958, 5.496, 12.808], [-22.373, 5.435, 12.84], [-5.545, 3.266, 12.705], [-19.019, 3.243, 12.699], [-12.248, 5.396, 12.824], [-25.653, 5.472, 12.69], [-7.805, 1.524, 13.187], [-21.251, 1.476, 13.246], [-0.826, 4.26, 13.371], [-14.395, 4.135, 13.286], [-1.414, 1.571, 13.758], [-14.761, 1.468, 13.808], [-7.949, 4.214, 13.996], [-21.397, 4.151, 14.009], [-3.489, 2.822, 14.214], [-16.84, 2.82, 14.13], [-10.295, 0.447, 14.096], [-23.787, 0.329, 14.091], [-6.789, 2.817, 14.066], [-20.21, 2.771, 14.121], [-0.074, 2.754, 14.152], [-13.488, 2.759, 14.16], [-3.61, 5.092, 14.1], [-17.044, 5.089, 14.087], [-10.068, 2.712, 14.258], [-23.532, 2.63, 14.242], [-5.557, 1.815, 14.936], [-18.891, 1.785, 14.892], [-12.132, 3.734, 14.907], [-25.61, 2.934, 15.346], [-4.864, 4.359, 17.493], [-2.911, 1.541, 17.572], [-8.686, 4.341, 17.409], [-6.709, 1.529, 17.187], [-12.496, 4.349, 17.21], [-10.63, 1.531, 17.624], [-16.356, 4.415, 17.429], [-14.453, 1.638, 17.302], [-20.216, 4.375, 17.416], [-18.358, 1.554, 17.27], [-23.957, 4.478, 17.471], [-22.064, 1.63, 17.496], [-27.963, 4.344, 17.382], [-26.0, 1.559, 17.396], [-4.946, 0.887, 20.203], [-2.965, 3.633, 20.186], [-8.726, 0.886, 20.239], [-6.848, 3.634, 20.091], [-12.623, 0.915, 20.192], [-10.662, 3.669, 20.266], [-16.39, 0.901, 20.295], [-14.526, 3.632, 20.108], [-20.196, 0.901, 20.225], [-18.299, 3.662, 20.13], [-24.048, 0.896, 20.258], [-22.116, 3.644, 20.188], [-27.914, 0.87, 20.266], [-25.99, 3.665, 20.009], [-4.9, 3.009, 23.083], [-2.982, 0.255, 23.083], [-8.737, 3.009, 23.083], [-6.819, 0.255, 23.083], [-12.574, 3.009, 23.083], [-10.655, 0.255, 23.083], [-16.41, 3.009, 23.083], [-14.492, 0.255, 23.083], [-20.247, 3.009, 23.083], [-18.328, 0.255, 23.083], [-24.083, 3.009, 23.083], [-22.165, 0.255, 23.083], [-27.92, 3.009, 23.083], [-26.002, 0.255, 23.083], [-4.9, 4.845, 25.943], [-2.982, 2.091, 25.943], [-8.737, 4.845, 25.943], [-6.819, 2.091, 25.943], [-12.574, 4.845, 25.943], [-10.655, 2.091, 25.943], [-16.41, 4.845, 25.943], [-14.492, 2.091, 25.943], [-20.247, 4.845, 25.943], [-18.328, 2.091, 25.943], [-24.083, 4.845, 25.943], [-22.165, 2.091, 25.943], [-27.92, 4.845, 25.943], [-26.002, 2.091, 25.943]]}, "notes_on_the_results": {"warnings": ["The ceramic's top, from which the height is taken, is at its highest O, and 0.22 Å above the bare face's. Of the atoms in its outer 1 Å, 1 of 4 O has risen by 0.22 Å and 1 of 4 O has sunk by 0.19 Å. The rest have kept their heights within 0.1 Å."]}, "run_times": ["search of a film's placings with PET-MAD (176 atoms): 160 s on 16 vCPUs (AMD EPYC).", "r²SCAN+rVV10 relaxation of a slab, 5 runs (56 to 176 atoms): 63 to 1,824 s each on 16 vCPUs (AMD EPYC, Intel Xeon).", "r²SCAN+rVV10 levels of a slab (176 atoms): 181 s on 16 vCPUs (AMD EPYC)."]}